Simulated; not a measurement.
{"formula": "CaCo2Si4O12", "space_group": "C2", "property": "electric field gradients and quadrupole couplings", "method": {"name": "r²SCAN+U (U = 2.3 eV on Co)", "program": "dft", "known_error": "In our tests on 74 crystals, none a known magnet or with a U, 83 quadrupole couplings lay typically 10% from the measured ones, but small ones can be far off, and in four salts with nearly degenerate d orbitals Fe's Mössbauer splittings were mostly 1.6 to 3 times too large."}, "notes": ["The gradients are for atoms at rest. Vzz is the tensor's principal value of largest size. A coupling is the size of eQVzz/h, for the isotope's tabulated quadrupole moment Q (Stone, IAEA, INDC(NDS)-0833, 2021). A site's number counts its element's sites in the structure's order.", "The gradients are those of the magnetic state, whose order, uneven filling of the orbitals or slight distortion can give a site a gradient or an asymmetry that the structure's symmetry forbids. Where it makes a site's atoms differ, the largest is given. An NQR line leaves out the hyperfine field of that order, which would split it.", "The remaining notes are on the crystal's structure and ground state.", "In our tests on oxides, the gap in r²SCAN with a U missed measured ones by 0.5 eV on average, and was about as often too wide as too narrow.", "r²SCAN+U can choose the wrong magnetic order, or give one to a crystal that really has none."], "caution": "Some of these results are doubtful; see the notes after them.", "values": {"sites": {"Ca": {"Vzz_1e21_V_per_m2": 4.51, "asymmetry": 0.19, "isotope": "43Ca", "quadrupole_coupling_size_MHz": 4.45, "highest_NQR_line_MHz": 0.95}, "Co1": {"Vzz_1e21_V_per_m2": -18.2, "asymmetry": 0.76, "Vzz_axis": "at 50° to its shortest bond (to O)", "isotope": "59Co", "quadrupole_coupling_size_MHz": 185, "highest_NQR_line_MHz": 37.2}, "Co2": {"Vzz_1e21_V_per_m2": 22.0, "asymmetry": 0.06, "Vzz_axis": "along b", "isotope": "59Co", "quadrupole_coupling_size_MHz": 224, "highest_NQR_line_MHz": 47.9}, "Si1": {"Vzz_1e21_V_per_m2": -3.03, "asymmetry": 0.36}, "Si2": {"Vzz_1e21_V_per_m2": -3.07, "asymmetry": 0.64}, "O1": {"Vzz_1e21_V_per_m2": 4.39, "asymmetry": 0.86, "isotope": "17O", "quadrupole_coupling_size_MHz": 2.72, "highest_NQR_line_MHz": 0.736}, "O2": {"Vzz_1e21_V_per_m2": -6.58, "asymmetry": 0.45, "isotope": "17O", "quadrupole_coupling_size_MHz": 4.07, "highest_NQR_line_MHz": 1.18}, "O3": {"Vzz_1e21_V_per_m2": 7.23, "asymmetry": 0.18, "isotope": "17O", "quadrupole_coupling_size_MHz": 4.48, "highest_NQR_line_MHz": 1.33}, "O4": {"Vzz_1e21_V_per_m2": 8.38, "asymmetry": 0.49, "isotope": "17O", "quadrupole_coupling_size_MHz": 5.19, "highest_NQR_line_MHz": 1.49}, "O5": {"Vzz_1e21_V_per_m2": 6.62, "asymmetry": 0.22, "isotope": "17O", "quadrupole_coupling_size_MHz": 4.1, "highest_NQR_line_MHz": 1.22}, "O6": {"Vzz_1e21_V_per_m2": 8.57, "asymmetry": 0.22, "isotope": "17O", "quadrupole_coupling_size_MHz": 5.3, "highest_NQR_line_MHz": 1.58}}}, "structure": {"cell": {"a": 9.598, "b": 8.795, "c": 5.267, "beta": 107.02}, "sites": [["Ca", "2a", 0, -0.0012, 0], ["Co", "2a", 0, 0.4107, 0], ["Co", "2b", 0, 0.2102, 0.5], ["Si", "4c", 0.2087, 0.7095, 0.0182], ["Si", "4c", 0.2093, 0.889, 0.5254], ["O", "4c", 0.1135, 0.2172, 0.889], ["O", "4c", 0.1139, 0.3726, 0.3773], ["O", "4c", 0.1345, 0.0532, 0.4419], ["O", "4c", 0.1447, 0.8175, 0.7546], ["O", "4c", 0.15, 0.5402, 0.9626], ["O", "4c", 0.1495, 0.7948, 0.2434]], "relaxed_in": "r²SCAN+U (U = 2.3 eV on Co)", "starting_structure": "a calculated one from the Alexandria database"}, "ground_state": {"method": "r²SCAN+U", "program": "dft", "energy_above_hull_meV_per_atom": 73, "magnetic_order": "ferrimagnetic", "kind_of_order_is_decided_in_this_method": false}, "notes_on_the_results": {"notes": ["By Löwdin's projections, Co1's d orbitals hold 6.82 electrons, and dxy + dx²−y² − (dxz + dyz)/2 − dz² is −0.58, with z along the axis of Vzz; Co2's d orbitals hold 6.80 electrons, and dxy + dx²−y² − (dxz + dyz)/2 − dz² is +0.74, with z along the axis of Vzz. These counts move charge from anions to cations, so they compare only between sites with like neighbours, and to about 0.03 electron. A positive imbalance makes Vzz more positive, but uneven p orbitals, which aren't counted, often outweigh it.", "Where the asymmetry is near 1, Vzz's sign and axis say little.", "The remaining notes are on the crystal's structure and ground state.", "The electrons with a U may settle in several states, and this is the lowest that a search found in this cell."]}, "run_times": {"this_property": ["r²SCAN+U single point with electric field gradients (19 atoms, 175 k-points, spin-polarised): 56 s on 16 vCPUs (Intel Xeon).", "r²SCAN+U single point (19 atoms, 175 k-points, spin-polarised): 52 s on 16 vCPUs (AMD EPYC).", "Together these used 29 vCPU-minutes."]}}